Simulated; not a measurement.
{"material": "amorphous Lu₀.₉Si₀.₁O₁.₅₅ on GaN", "family": "amorphous insulators on GaN and silicon carbide", "design": {"channel": "GaN", "host": "Lu", "guest": "Si", "share": 0.1, "nitrogen": 0}, "what": "one periodic stack of amorphous Lu₀.₉Si₀.₁O₁.₅₅ and GaN(0001), with two interfaces", "formula": "Ga120Lu36H18N120O71Si4", "method": "Quenched from the melt with the learned potential PET-MAD, and partly relaxed in r²SCAN with the channel's inner planes held. The barriers use this stack's line-up, HSE06 edges for the channel, and dielectric-dependent PBE0 edges for the vibrating glass. The channel is two mirrored halves, whose backs are capped with hydrogen and face each other across a gap.", "check_against_measurements": {"summary": "Barriers for holes were compared with 18 photoemission values from three groups, mostly of simple oxides on GaN. A change of insulator within one group's values was 0.63 eV off, against 1.03 eV for predicting no change, but among the metal oxides alone it was hardly better than predicting no change. Barriers for electrons failed the same check (1.6 eV off, no better than no change), and oxynitrides, the interface's own dipole and the other properties are unchecked.", "properties": {"barrier for holes": {"bar": "missed, with an error in a change of 0.63 eV, where 0.5 was allowed and predicting no change gives 1.03", "least_change_taken_as_resolved": "0.65 eV"}}, "failed": {"barrier for electrons": "an error in a change of 1.63 eV, against a bar of 0.50 and 1.60 for predicting no change"}}, "known_limit": "Against 12 measured cases on GaN and SiC, ten of this method's conduction edges were within about 0.8 eV, as often high as low. MgO's was about 3 eV too low, and that of an oxide of Al and Ti 1.5 eV too high. So a change in the barrier for electrons between insulators was no better than predicting none.", "caveats": ["By our own rule, a cell is partly crystallised if its cations' strongest Bragg peak is over half a perfect crystal's. Glassy ones have 0.15 to 0.4 of it, and some lie between.", "The hybrid's gaps of these glasses can miss those of real films by about 2 eV either way. Silica's is 9.9 eV against a measured 8.9 (Afanas'ev and Stesmans, 2000), and MgO's barriers on GaN are 2.3 eV for holes and 0.1 for electrons, against a measured 1.2 and 2.8 (Supardan and colleagues, 2019)."], "quench_ps": 13.8, "partly_crystallised": false, "strongest_bragg_peak_of_the_cations": 0.288, "barriers_ev": {"electrons": 1.606, "holes": 1.119}, "r2scan_gap_at_one_k_point_ev": 2.312, "largest_force_left_ev_angstrom": 0.066, "structure_from_learned_potential": {"lattice_angstrom": [[9.567, 5.524, 0.0], [-9.567, 5.524, 0.0], [0.0, 0.0, 44.879]], "sites_fractional": [["Ga", 0.993, 0.4947, 0.6246], ["Ga", 0.1637, 0.8341, 0.6206], ["Ga", 0.0001, 0.0013, 0.6263], ["Ga", 0.1663, 0.3353, 0.6251], ["Ga", 0.3327, 0.6653, 0.6258], ["Ga", 0.3321, 0.1646, 0.6268], ["Ga", 0.4972, 0.5, 0.6246], ["Ga", 0.6635, 0.8332, 0.6265], ["Ga", 0.4992, 0.9998, 0.6212], ["Ga", 0.6621, 0.3331, 0.6244], ["Ga", 0.8311, 0.6655, 0.6252], ["Ga", 0.8346, 0.1642, 0.6249], ["N", 0.164, 0.6636, 0.6114], ["N", 0.3322, 0.0017, 0.6091], ["N", 0.1673, 0.1669, 0.612], ["N", 0.3318, 0.501, 0.6105], ["N", 0.4981, 0.8305, 0.6108], ["N", 0.4945, 0.331, 0.6111], ["N", 0.6644, 0.6676, 0.6112], ["N", 0.831, 0.9966, 0.6111], ["N", 0.668, 0.1677, 0.6108], ["N", 0.83, 0.4997, 0.6103], ["N", 0.9959, 0.8335, 0.6106], ["N", 0.999, 0.3324, 0.6104], ["Ga", 0.1666, 0.6653, 0.5672], ["Ga", 0.3334, 0.0013, 0.5662], ["Ga", 0.167, 0.1666, 0.5679], ["Ga", 0.3331, 0.5, 0.5672], ["Ga", 0.5001, 0.832, 0.5671], ["Ga", 0.4988, 0.3327, 0.5674], ["Ga", 0.6664, 0.6671, 0.5676], ["Ga", 0.8329, 0.9992, 0.5676], ["Ga", 0.668, 0.1677, 0.5671], ["Ga", 0.8331, 0.5003, 0.5671], ["Ga", 0.9983, 0.8335, 0.567], ["Ga", 0.0002, 0.3332, 0.5672], ["N", 0.0, 0.5, 0.5531], ["N", 0.1667, 0.8333, 0.5531], ["N", 0.0, 0.0, 0.5531], ["N", 0.1667, 0.3333, 0.5531], ["N", 0.3333, 0.6667, 0.5531], ["N", 0.3333, 0.1667, 0.5531], ["N", 0.5, 0.5, 0.5531], ["N", 0.6667, 0.8333, 0.5531], ["N", 0.5, 0.0, 0.5531], ["N", 0.6667, 0.3333, 0.5531], ["N", 0.8333, 0.6667, 0.5531], ["N", 0.8333, 0.1667, 0.5531], ["Ga", 0.0, 0.5, 0.5094], ["Ga", 0.1667, 0.8333, 0.5094], ["Ga", 0.0, 0.0, 0.5094], ["Ga", 0.1667, 0.3333, 0.5094], ["Ga", 0.3333, 0.6667, 0.5094], ["Ga", 0.3333, 0.1667, 0.5094], ["Ga", 0.5, 0.5, 0.5094], ["Ga", 0.6667, 0.8333, 0.5094], ["Ga", 0.5, 0.0, 0.5094], ["Ga", 0.6667, 0.3333, 0.5094], ["Ga", 0.8333, 0.6667, 0.5094], ["Ga", 0.8333, 0.1667, 0.5094], ["N", 0.1667, 0.6667, 0.4952], ["N", 0.3333, 1.0, 0.4952], ["N", 0.1667, 0.1667, 0.4952], ["N", 0.3333, 0.5, 0.4952], ["N", 0.5, 0.8333, 0.4952], ["N", 0.5, 0.3333, 0.4952], ["N", 0.6667, 0.6667, 0.4952], ["N", 0.8333, 1.0, 0.4952], ["N", 0.6667, 0.1667, 0.4952], ["N", 0.8333, 0.5, 0.4952], ["N", 0.0, 0.8333, 0.4952], ["N", 1.0, 0.3333, 0.4952], ["Ga", 0.1667, 0.6667, 0.4516], ["Ga", 0.3333, 1.0, 0.4516], ["Ga", 0.1667, 0.1667, 0.4516], ["Ga", 0.3333, 0.5, 0.4516], ["Ga", 0.5, 0.8333, 0.4516], ["Ga", 0.5, 0.3333, 0.4516], ["Ga", 0.6667, 0.6667, 0.4516], ["Ga", 0.8333, 1.0, 0.4516], ["Ga", 0.6667, 0.1667, 0.4516], ["Ga", 0.8333, 0.5, 0.4516], ["Ga", 0.0, 0.8333, 0.4516], ["Ga", 1.0, 0.3333, 0.4516], ["N", 0.0, 0.5, 0.4373], ["N", 0.1667, 0.8333, 0.4373], ["N", 0.0, 0.0, 0.4373], ["N", 0.1667, 0.3333, 0.4373], ["N", 0.3333, 0.6667, 0.4373], ["N", 0.3333, 0.1667, 0.4373], ["N", 0.5, 0.5, 0.4373], ["N", 0.6667, 0.8333, 0.4373], ["N", 0.5, 0.0, 0.4373], ["N", 0.6667, 0.3333, 0.4373], ["N", 0.8333, 0.6667, 0.4373], ["N", 0.8333, 0.1667, 0.4373], ["Ga", 0.0, 0.5, 0.3937], ["Ga", 0.1667, 0.8333, 0.3937], ["Ga", 0.0, 0.0, 0.3937], ["Ga", 0.1667, 0.3333, 0.3937], ["Ga", 0.3333, 0.6667, 0.3937], ["Ga", 0.3333, 0.1667, 0.3937], ["Ga", 0.5, 0.5, 0.3937], ["Ga", 0.6667, 0.8333, 0.3937], ["Ga", 0.5, 0.0, 0.3937], ["Ga", 0.6667, 0.3333, 0.3937], ["Ga", 0.8333, 0.6667, 0.3937], ["Ga", 0.8333, 0.1667, 0.3937], ["N", 0.1667, 0.6667, 0.3794], ["N", 0.3333, 1.0, 0.3794], ["N", 0.1667, 0.1667, 0.3794], ["N", 0.3333, 0.5, 0.3794], ["N", 0.5, 0.8333, 0.3794], ["N", 0.5, 0.3333, 0.3794], ["N", 0.6667, 0.6667, 0.3794], ["N", 0.8333, 1.0, 0.3794], ["N", 0.6667, 0.1667, 0.3794], ["N", 0.8333, 0.5, 0.3794], ["N", 0.0, 0.8333, 0.3794], ["N", 1.0, 0.3333, 0.3794], ["H", 0.3333, 1.0, 0.3567], ["H", 0.1667, 0.1667, 0.3567], ["H", 0.3333, 0.5, 0.3567], ["H", 0.5, 0.8333, 0.3567], ["H", 0.6667, 0.6667, 0.3567], ["H", 0.6667, 0.1667, 0.3567], ["H", 0.8333, 0.5, 0.3567], ["H", 0.0, 0.8333, 0.3567], ["H", 1.0, 0.3333, 0.3567], ["Ga", 0.9983, 0.4977, 0.9979], ["Ga", 0.1701, 0.8338, 0.0066], ["Ga", 0.0036, 0.0011, 0.0007], ["Ga", 0.1688, 0.3351, 0.0011], ["Ga", 0.3343, 0.6664, 0.0003], ["Ga", 0.3332, 0.1682, 0.0018], ["Ga", 0.5053, 0.5009, 0.0008], ["Ga", 0.6697, 0.8347, 0.9994], ["Ga", 0.4985, 0.0032, 0.0003], ["Ga", 0.6642, 0.3316, 0.9982], ["Ga", 0.8419, 0.6715, 0.0012], ["Ga", 0.8378, 0.1676, 0.997], ["N", 0.1658, 0.6619, 0.015], ["N", 0.3372, 0.0036, 0.0164], ["N", 0.167, 0.167, 0.015], ["N", 0.3379, 0.5021, 0.0146], ["N", 0.502, 0.8368, 0.0133], ["N", 0.5027, 0.3341, 0.0148], ["N", 0.6725, 0.6701, 0.0141], ["N", 0.8363, 0.0017, 0.0134], ["N", 0.6701, 0.1675, 0.0127], ["N", 0.83, 0.4988, 0.0133], ["N", 0.0021, 0.8365, 0.0166], ["N", 0.9997, 0.3322, 0.0139], ["Ga", 0.1661, 0.664, 0.0583], ["Ga", 0.3351, 0.0015, 0.0592], ["Ga", 0.1666, 0.1666, 0.0583], ["Ga", 0.334, 0.5002, 0.058], ["Ga", 0.5004, 0.8339, 0.0575], ["Ga", 0.5013, 0.3339, 0.058], ["Ga", 0.6676, 0.6674, 0.0577], ["Ga", 0.8338, 0.0009, 0.0573], ["Ga", 0.6679, 0.1673, 0.057], ["Ga", 0.8327, 0.4994, 0.0572], ["Ga", 0.9991, 0.8338, 0.0593], ["Ga", 0.9993, 0.3329, 0.0573], ["N", 0.0, 0.5, 0.0721], ["N", 0.1667, 0.8333, 0.0721], ["N", 0.0, 0.0, 0.0721], ["N", 0.1667, 0.3333, 0.0721], ["N", 0.3333, 0.6667, 0.0721], ["N", 0.3333, 0.1667, 0.0721], ["N", 0.5, 0.5, 0.0721], ["N", 0.6667, 0.8333, 0.0721], ["N", 0.5, 0.0, 0.0721], ["N", 0.6667, 0.3333, 0.0721], ["N", 0.8333, 0.6667, 0.0721], ["N", 0.8333, 0.1667, 0.0721], ["Ga", 0.0, 0.5, 0.1157], ["Ga", 0.1667, 0.8333, 0.1157], ["Ga", 0.0, 0.0, 0.1157], ["Ga", 0.1667, 0.3333, 0.1157], ["Ga", 0.3333, 0.6667, 0.1157], ["Ga", 0.3333, 0.1667, 0.1157], ["Ga", 0.5, 0.5, 0.1157], ["Ga", 0.6667, 0.8333, 0.1157], ["Ga", 0.5, 0.0, 0.1157], ["Ga", 0.6667, 0.3333, 0.1157], ["Ga", 0.8333, 0.6667, 0.1157], ["Ga", 0.8333, 0.1667, 0.1157], ["N", 0.1667, 0.6667, 0.13], ["N", 0.3333, 1.0, 0.13], ["N", 0.1667, 0.1667, 0.13], ["N", 0.3333, 0.5, 0.13], ["N", 0.5, 0.8333, 0.13], ["N", 0.5, 0.3333, 0.13], ["N", 0.6667, 0.6667, 0.13], ["N", 0.8333, 1.0, 0.13], ["N", 0.6667, 0.1667, 0.13], ["N", 0.8333, 0.5, 0.13], ["N", 0.0, 0.8333, 0.13], ["N", 1.0, 0.3333, 0.13], ["Ga", 0.1667, 0.6667, 0.1736], ["Ga", 0.3333, 1.0, 0.1736], ["Ga", 0.1667, 0.1667, 0.1736], ["Ga", 0.3333, 0.5, 0.1736], ["Ga", 0.5, 0.8333, 0.1736], ["Ga", 0.5, 0.3333, 0.1736], ["Ga", 0.6667, 0.6667, 0.1736], ["Ga", 0.8333, 1.0, 0.1736], ["Ga", 0.6667, 0.1667, 0.1736], ["Ga", 0.8333, 0.5, 0.1736], ["Ga", 0.0, 0.8333, 0.1736], ["Ga", 1.0, 0.3333, 0.1736], ["N", 0.0, 0.5, 0.1879], ["N", 0.1667, 0.8333, 0.1879], ["N", 0.0, 0.0, 0.1879], ["N", 0.1667, 0.3333, 0.1879], ["N", 0.3333, 0.6667, 0.1879], ["N", 0.3333, 0.1667, 0.1879], ["N", 0.5, 0.5, 0.1879], ["N", 0.6667, 0.8333, 0.1879], ["N", 0.5, 0.0, 0.1879], ["N", 0.6667, 0.3333, 0.1879], ["N", 0.8333, 0.6667, 0.1879], ["N", 0.8333, 0.1667, 0.1879], ["Ga", 0.0, 0.5, 0.2315], ["Ga", 0.1667, 0.8333, 0.2315], ["Ga", 0.0, 0.0, 0.2315], ["Ga", 0.1667, 0.3333, 0.2315], ["Ga", 0.3333, 0.6667, 0.2315], ["Ga", 0.3333, 0.1667, 0.2315], ["Ga", 0.5, 0.5, 0.2315], ["Ga", 0.6667, 0.8333, 0.2315], ["Ga", 0.5, 0.0, 0.2315], ["Ga", 0.6667, 0.3333, 0.2315], ["Ga", 0.8333, 0.6667, 0.2315], ["Ga", 0.8333, 0.1667, 0.2315], ["N", 0.1667, 0.6667, 0.2457], ["N", 0.3333, 1.0, 0.2457], ["N", 0.1667, 0.1667, 0.2457], ["N", 0.3333, 0.5, 0.2457], ["N", 0.5, 0.8333, 0.2457], ["N", 0.5, 0.3333, 0.2457], ["N", 0.6667, 0.6667, 0.2457], ["N", 0.8333, 1.0, 0.2457], ["N", 0.6667, 0.1667, 0.2457], ["N", 0.8333, 0.5, 0.2457], ["N", 0.0, 0.8333, 0.2457], ["N", 1.0, 0.3333, 0.2457], ["H", 0.3333, 1.0, 0.2685], ["H", 0.1667, 0.1667, 0.2685], ["H", 0.3333, 0.5, 0.2685], ["H", 0.5, 0.8333, 0.2685], ["H", 0.6667, 0.6667, 0.2685], ["H", 0.6667, 0.1667, 0.2685], ["H", 0.8333, 0.5, 0.2685], ["H", 0.0, 0.8333, 0.2685], ["H", 1.0, 0.3333, 0.2685], ["Lu", 0.7664, 0.1084, 0.7491], ["O", 0.6589, 0.342, 0.6651], ["O", 0.4517, 0.8698, 0.8442], ["O", 0.3347, 0.1245, 0.6684], ["O", 0.1445, 0.6133, 0.9042], ["Lu", 0.5546, 0.2342, 0.7403], ["Lu", 0.3999, 0.4673, 0.8233], ["O", 0.9652, 0.4794, 0.9589], ["O", 0.8125, 0.4754, 0.8942], ["O", 0.4784, 0.3617, 0.8554], ["O", 0.0473, 0.83, 0.7354], ["O", 0.8207, 0.6698, 0.6662], ["Lu", 0.8248, 0.3446, 0.9277], ["O", 0.6541, 0.2259, 0.7791], ["O", 0.3382, 0.7563, 0.7736], ["Si", 0.038, 0.8531, 0.9488], ["Lu", 0.9198, 0.604, 0.7437], ["O", 0.2183, 0.2223, 0.8369], ["O", 0.4467, 0.863, 0.905], ["O", 0.0012, 0.8273, 0.8465], ["O", 0.2383, 0.3638, 0.9001], ["O", 0.5004, 0.6458, 0.7791], ["Si", 0.4716, 0.1602, 0.9445], ["Si", 0.4613, 0.7393, 0.7577], ["O", 0.8786, 0.0025, 0.7268], ["Lu", 0.0197, 0.1855, 0.6937], ["O", 0.632, 0.1197, 0.7153], ["O", 0.0731, 0.0779, 0.8946], ["O", 0.1812, 0.3341, 0.9607], ["O", 0.3483, 0.1021, 0.7577], ["O", 0.7498, 0.4238, 0.7244], ["Lu", 0.4898, 0.0389, 0.8744], ["Lu", 0.2911, 0.2146, 0.8813], ["Lu", 0.5359, 0.2573, 0.8212], ["O", 0.7425, 0.6798, 0.7248], ["Lu", 0.1666, 0.0005, 0.8227], ["O", 0.5236, 0.5117, 0.96], ["Lu", 0.6707, 0.5311, 0.8679], ["O", 0.6733, 0.8331, 0.9582], ["O", 0.5991, 0.6444, 0.8413], ["Lu", 0.5221, 0.7475, 0.8697], ["O", 0.4684, 0.9813, 0.662], ["Lu", 0.2472, 0.8821, 0.7537], ["O", 0.9765, 0.3221, 0.8407], ["O", 0.191, 0.3264, 0.7265], ["Lu", 0.2776, 0.7281, 0.8216], ["O", 0.3491, 0.1702, 0.9615], ["O", 0.8118, 0.7156, 0.8947], ["Lu", 0.9478, 0.6573, 0.815], ["Lu", 0.6177, 0.5606, 0.7631], ["Lu", 0.0818, 0.4158, 0.7551], ["O", 0.3292, 0.9063, 0.7079], ["Lu", 0.8137, 0.1495, 0.8678], ["O", 0.3581, 0.0805, 0.845], ["Lu", 0.9313, 0.8958, 0.7592], ["O", 0.6275, 0.29, 0.9557], ["O", 0.4795, 0.3731, 0.7897], ["O", 0.7514, 0.4692, 0.8282], ["O", 0.8859, 0.0358, 0.8383], ["Lu", 0.2668, 0.7786, 0.9324], ["O", 0.9813, 0.4931, 0.666], ["Lu", 0.6534, 0.5001, 0.6911], ["Lu", 0.9947, 0.6681, 0.8862], ["Lu", 0.6418, 0.9773, 0.9312], ["O", 0.836, 0.1512, 0.9554], ["Lu", 0.8326, 0.3334, 0.8098], ["O", 0.1639, 0.8444, 0.9661], ["Si", 0.3284, 0.9791, 0.6756], ["O", 0.0911, 0.8417, 0.9158], ["O", 0.8345, 0.6888, 0.7791], ["O", 0.4929, 0.4997, 0.6657], ["Lu", 0.3397, 0.4853, 0.6946], ["O", 0.1017, 0.5988, 0.729], ["O", 0.4844, 0.3997, 0.729], ["O", 0.9962, 0.0078, 0.6674], ["O", 0.1817, 0.8488, 0.6623], ["O", 0.3335, 0.6661, 0.9591], ["O", 0.9268, 0.2808, 0.723], ["O", 0.4786, 0.0172, 0.9572], ["Lu", 0.1518, 0.6638, 0.6853], ["O", 0.1605, 0.8303, 0.7985], ["Lu", 0.0433, 0.2048, 0.8137], ["O", 0.7242, 0.9328, 0.8904], ["Lu", 0.5276, 0.8851, 0.6982], ["O", 0.0791, 0.6203, 0.8459], ["O", 0.3148, 0.5777, 0.8465], ["Lu", 0.0404, 0.1902, 0.9299], ["O", 0.658, 0.8436, 0.6689], ["O", 0.1744, 0.3447, 0.666], ["O", 0.9664, 0.5149, 0.7821], ["O", 0.958, 0.2872, 0.9012], ["O", 0.4138, 0.6708, 0.7242], ["Lu", 0.6909, 0.6776, 0.935], ["Lu", 0.8283, 0.8407, 0.69], ["O", 0.665, 0.1822, 0.8423], ["Lu", 0.8053, 0.3084, 0.6891], ["O", 0.673, 0.1458, 0.9033], ["Lu", 0.2877, 0.2656, 0.7604], ["O", 0.0902, 0.0666, 0.7834], ["O", 0.9186, 0.2349, 0.7811], ["O", 0.8503, 0.1704, 0.6656], ["O", 0.3281, 0.6611, 0.6681], ["O", 0.8848, 0.7179, 0.9594], ["O", 0.4262, 0.1475, 0.9094], ["Lu", 0.1266, 0.4582, 0.8741], ["O", 0.5918, 0.8921, 0.7484], ["Lu", 0.3513, 0.5021, 0.9364], ["Lu", 0.9012, 0.9148, 0.8733], ["O", 0.2184, 0.3857, 0.7877], ["O", 0.025, 0.9905, 0.9583], ["O", 0.5213, 0.6088, 0.9042]]}, "structure_after_r2scan": {"lattice_angstrom": [[9.567, 5.524, 0.0], [-9.567, 5.524, 0.0], [0.0, 0.0, 44.879]], "sites_fractional": [["Ga", 0.9946, 0.4959, 0.6247], ["Ga", 0.1646, 0.8342, 0.6207], ["Ga", 0.0013, 0.002, 0.6263], ["Ga", 0.1679, 0.3363, 0.6254], ["Ga", 0.3346, 0.6661, 0.6259], ["Ga", 0.3329, 0.165, 0.6267], ["Ga", 0.4984, 0.5005, 0.6245], ["Ga", 0.665, 0.834, 0.6265], ["Ga", 0.5002, 0.0003, 0.6212], ["Ga", 0.6634, 0.3339, 0.6243], ["Ga", 0.832, 0.6661, 0.6251], ["Ga", 0.8362, 0.1652, 0.6249], ["N", 0.1657, 0.6645, 0.6112], ["N", 0.333, 0.002, 0.609], ["N", 0.1685, 0.1677, 0.6119], ["N", 0.3332, 0.5018, 0.6105], ["N", 0.4996, 0.8315, 0.6107], ["N", 0.4954, 0.3312, 0.611], ["N", 0.6654, 0.6683, 0.6111], ["N", 0.8325, 0.9974, 0.6111], ["N", 0.669, 0.1682, 0.6108], ["N", 0.8314, 0.5005, 0.6102], ["N", 0.9974, 0.8343, 0.6106], ["N", 0.0008, 0.3336, 0.6104], ["Ga", 0.1668, 0.6654, 0.5674], ["Ga", 0.3335, 0.0015, 0.5663], ["Ga", 0.1672, 0.1668, 0.5681], ["Ga", 0.3332, 0.5001, 0.5674], ["Ga", 0.5002, 0.832, 0.5672], ["Ga", 0.4988, 0.3327, 0.5675], ["Ga", 0.6665, 0.6673, 0.5677], ["Ga", 0.8331, 0.9993, 0.5677], ["Ga", 0.6681, 0.1678, 0.5672], ["Ga", 0.8333, 0.5005, 0.5672], ["Ga", 0.9984, 0.8336, 0.5671], ["Ga", 0.0004, 0.3334, 0.5673], ["N", 0.0, 0.5, 0.5531], ["N", 0.1667, 0.8333, 0.5531], ["N", 0.0, 0.0, 0.5531], ["N", 0.1667, 0.3333, 0.5531], ["N", 0.3333, 0.6667, 0.5531], ["N", 0.3333, 0.1667, 0.5531], ["N", 0.5, 0.5, 0.5531], ["N", 0.6667, 0.8333, 0.5531], ["N", 0.5, 0.0, 0.5531], ["N", 0.6667, 0.3333, 0.5531], ["N", 0.8333, 0.6667, 0.5531], ["N", 0.8333, 0.1667, 0.5531], ["Ga", 0.0, 0.5, 0.5094], ["Ga", 0.1667, 0.8333, 0.5094], ["Ga", 0.0, 0.0, 0.5094], ["Ga", 0.1667, 0.3333, 0.5094], ["Ga", 0.3333, 0.6667, 0.5094], ["Ga", 0.3333, 0.1667, 0.5094], ["Ga", 0.5, 0.5, 0.5094], ["Ga", 0.6667, 0.8333, 0.5094], ["Ga", 0.5, 0.0, 0.5094], ["Ga", 0.6667, 0.3333, 0.5094], ["Ga", 0.8333, 0.6667, 0.5094], ["Ga", 0.8333, 0.1667, 0.5094], ["N", 0.1667, 0.6667, 0.4952], ["N", 0.3333, 1.0, 0.4952], ["N", 0.1667, 0.1667, 0.4952], ["N", 0.3333, 0.5, 0.4952], ["N", 0.5, 0.8333, 0.4952], ["N", 0.5, 0.3333, 0.4952], ["N", 0.6667, 0.6667, 0.4952], ["N", 0.8333, 1.0, 0.4952], ["N", 0.6667, 0.1667, 0.4952], ["N", 0.8333, 0.5, 0.4952], ["N", 0.0, 0.8333, 0.4952], ["N", 1.0, 0.3333, 0.4952], ["Ga", 0.1667, 0.6667, 0.4516], ["Ga", 0.3333, 1.0, 0.4516], ["Ga", 0.1667, 0.1667, 0.4516], ["Ga", 0.3333, 0.5, 0.4516], ["Ga", 0.5, 0.8333, 0.4516], ["Ga", 0.5, 0.3333, 0.4516], ["Ga", 0.6667, 0.6667, 0.4516], ["Ga", 0.8333, 1.0, 0.4516], ["Ga", 0.6667, 0.1667, 0.4516], ["Ga", 0.8333, 0.5, 0.4516], ["Ga", 0.0, 0.8333, 0.4516], ["Ga", 1.0, 0.3333, 0.4516], ["N", 0.0, 0.5, 0.4373], ["N", 0.1667, 0.8333, 0.4373], ["N", 0.0, 0.0, 0.4373], ["N", 0.1667, 0.3333, 0.4373], ["N", 0.3333, 0.6667, 0.4373], ["N", 0.3333, 0.1667, 0.4373], ["N", 0.5, 0.5, 0.4373], ["N", 0.6667, 0.8333, 0.4373], ["N", 0.5, 0.0, 0.4373], ["N", 0.6667, 0.3333, 0.4373], ["N", 0.8333, 0.6667, 0.4373], ["N", 0.8333, 0.1667, 0.4373], ["Ga", 0.0, 0.5, 0.3937], ["Ga", 0.1667, 0.8333, 0.3937], ["Ga", 0.0, 0.0, 0.3937], ["Ga", 0.1667, 0.3333, 0.3937], ["Ga", 0.3333, 0.6667, 0.3937], ["Ga", 0.3333, 0.1667, 0.3937], ["Ga", 0.5, 0.5, 0.3937], ["Ga", 0.6667, 0.8333, 0.3937], ["Ga", 0.5, 0.0, 0.3937], ["Ga", 0.6667, 0.3333, 0.3937], ["Ga", 0.8333, 0.6667, 0.3937], ["Ga", 0.8333, 0.1667, 0.3937], ["N", 0.1667, 0.6667, 0.3794], ["N", 0.3333, 1.0, 0.3794], ["N", 0.1667, 0.1667, 0.3794], ["N", 0.3333, 0.5, 0.3794], ["N", 0.5, 0.8333, 0.3794], ["N", 0.5, 0.3333, 0.3794], ["N", 0.6667, 0.6667, 0.3794], ["N", 0.8333, 1.0, 0.3794], ["N", 0.6667, 0.1667, 0.3794], ["N", 0.8333, 0.5, 0.3794], ["N", 0.0, 0.8333, 0.3794], ["N", 1.0, 0.3333, 0.3794], ["H", 0.3333, 1.0, 0.3567], ["H", 0.1667, 0.1667, 0.3567], ["H", 0.3333, 0.5, 0.3567], ["H", 0.5, 0.8333, 0.3567], ["H", 0.6667, 0.6667, 0.3567], ["H", 0.6667, 0.1667, 0.3567], ["H", 0.8333, 0.5, 0.3567], ["H", 0.0, 0.8333, 0.3567], ["H", 1.0, 0.3333, 0.3567], ["Ga", 0.9966, 0.4965, 0.9976], ["Ga", 0.1687, 0.8331, 0.0065], ["Ga", 0.0026, 0.0002, 0.0007], ["Ga", 0.1674, 0.334, 0.0013], ["Ga", 0.3327, 0.6661, 0.0005], ["Ga", 0.3321, 0.1671, 0.0018], ["Ga", 0.5034, 0.4994, 0.0007], ["Ga", 0.6688, 0.8341, 0.9995], ["Ga", 0.4976, 0.0022, 0.0003], ["Ga", 0.6632, 0.3306, 0.998], ["Ga", 0.84, 0.6704, 0.0012], ["Ga", 0.8368, 0.1667, 0.9968], ["N", 0.1641, 0.6612, 0.015], ["N", 0.3364, 0.0024, 0.0164], ["N", 0.1662, 0.166, 0.0151], ["N", 0.3367, 0.5015, 0.0146], ["N", 0.5012, 0.8363, 0.0134], ["N", 0.5019, 0.3332, 0.0148], ["N", 0.6709, 0.6689, 0.0141], ["N", 0.8357, 0.0011, 0.0135], ["N", 0.6693, 0.167, 0.0127], ["N", 0.8286, 0.4979, 0.0133], ["N", 0.0008, 0.8355, 0.0166], ["N", 0.9986, 0.3315, 0.0139], ["Ga", 0.1657, 0.6639, 0.0582], ["Ga", 0.335, 0.0014, 0.0591], ["Ga", 0.1664, 0.1665, 0.0582], ["Ga", 0.3339, 0.5001, 0.0578], ["Ga", 0.5003, 0.834, 0.0574], ["Ga", 0.5012, 0.3338, 0.0579], ["Ga", 0.6674, 0.6672, 0.0576], ["Ga", 0.8338, 0.0009, 0.0572], ["Ga", 0.6679, 0.1673, 0.0568], ["Ga", 0.8325, 0.4992, 0.0571], ["Ga", 0.999, 0.8338, 0.0592], ["Ga", 0.9991, 0.3328, 0.0571], ["N", 0.0, 0.5, 0.0721], ["N", 0.1667, 0.8333, 0.0721], ["N", 0.0, 0.0, 0.0721], ["N", 0.1667, 0.3333, 0.0721], ["N", 0.3333, 0.6667, 0.0721], ["N", 0.3333, 0.1667, 0.0721], ["N", 0.5, 0.5, 0.0721], ["N", 0.6667, 0.8333, 0.0721], ["N", 0.5, 0.0, 0.0721], ["N", 0.6667, 0.3333, 0.0721], ["N", 0.8333, 0.6667, 0.0721], ["N", 0.8333, 0.1667, 0.0721], ["Ga", 0.0, 0.5, 0.1157], ["Ga", 0.1667, 0.8333, 0.1157], ["Ga", 0.0, 0.0, 0.1157], ["Ga", 0.1667, 0.3333, 0.1157], ["Ga", 0.3333, 0.6667, 0.1157], ["Ga", 0.3333, 0.1667, 0.1157], ["Ga", 0.5, 0.5, 0.1157], ["Ga", 0.6667, 0.8333, 0.1157], ["Ga", 0.5, 0.0, 0.1157], ["Ga", 0.6667, 0.3333, 0.1157], ["Ga", 0.8333, 0.6667, 0.1157], ["Ga", 0.8333, 0.1667, 0.1157], ["N", 0.1667, 0.6667, 0.13], ["N", 0.3333, 1.0, 0.13], ["N", 0.1667, 0.1667, 0.13], ["N", 0.3333, 0.5, 0.13], ["N", 0.5, 0.8333, 0.13], ["N", 0.5, 0.3333, 0.13], ["N", 0.6667, 0.6667, 0.13], ["N", 0.8333, 1.0, 0.13], ["N", 0.6667, 0.1667, 0.13], ["N", 0.8333, 0.5, 0.13], ["N", 0.0, 0.8333, 0.13], ["N", 1.0, 0.3333, 0.13], ["Ga", 0.1667, 0.6667, 0.1736], ["Ga", 0.3333, 1.0, 0.1736], ["Ga", 0.1667, 0.1667, 0.1736], ["Ga", 0.3333, 0.5, 0.1736], ["Ga", 0.5, 0.8333, 0.1736], ["Ga", 0.5, 0.3333, 0.1736], ["Ga", 0.6667, 0.6667, 0.1736], ["Ga", 0.8333, 1.0, 0.1736], ["Ga", 0.6667, 0.1667, 0.1736], ["Ga", 0.8333, 0.5, 0.1736], ["Ga", 0.0, 0.8333, 0.1736], ["Ga", 1.0, 0.3333, 0.1736], ["N", 0.0, 0.5, 0.1879], ["N", 0.1667, 0.8333, 0.1879], ["N", 0.0, 0.0, 0.1879], ["N", 0.1667, 0.3333, 0.1879], ["N", 0.3333, 0.6667, 0.1879], ["N", 0.3333, 0.1667, 0.1879], ["N", 0.5, 0.5, 0.1879], ["N", 0.6667, 0.8333, 0.1879], ["N", 0.5, 0.0, 0.1879], ["N", 0.6667, 0.3333, 0.1879], ["N", 0.8333, 0.6667, 0.1879], ["N", 0.8333, 0.1667, 0.1879], ["Ga", 0.0, 0.5, 0.2315], ["Ga", 0.1667, 0.8333, 0.2315], ["Ga", 0.0, 0.0, 0.2315], ["Ga", 0.1667, 0.3333, 0.2315], ["Ga", 0.3333, 0.6667, 0.2315], ["Ga", 0.3333, 0.1667, 0.2315], ["Ga", 0.5, 0.5, 0.2315], ["Ga", 0.6667, 0.8333, 0.2315], ["Ga", 0.5, 0.0, 0.2315], ["Ga", 0.6667, 0.3333, 0.2315], ["Ga", 0.8333, 0.6667, 0.2315], ["Ga", 0.8333, 0.1667, 0.2315], ["N", 0.1667, 0.6667, 0.2457], ["N", 0.3333, 1.0, 0.2457], ["N", 0.1667, 0.1667, 0.2457], ["N", 0.3333, 0.5, 0.2457], ["N", 0.5, 0.8333, 0.2457], ["N", 0.5, 0.3333, 0.2457], ["N", 0.6667, 0.6667, 0.2457], ["N", 0.8333, 1.0, 0.2457], ["N", 0.6667, 0.1667, 0.2457], ["N", 0.8333, 0.5, 0.2457], ["N", 0.0, 0.8333, 0.2457], ["N", 1.0, 0.3333, 0.2457], ["H", 0.3333, 1.0, 0.2685], ["H", 0.1667, 0.1667, 0.2685], ["H", 0.3333, 0.5, 0.2685], ["H", 0.5, 0.8333, 0.2685], ["H", 0.6667, 0.6667, 0.2685], ["H", 0.6667, 0.1667, 0.2685], ["H", 0.8333, 0.5, 0.2685], ["H", 0.0, 0.8333, 0.2685], ["H", 1.0, 0.3333, 0.2685], ["Lu", 0.7672, 0.108, 0.7485], ["O", 0.6617, 0.3445, 0.6648], ["O", 0.45, 0.8671, 0.8439], ["O", 0.3341, 0.1244, 0.6682], ["O", 0.1451, 0.6115, 0.9042], ["Lu", 0.5553, 0.2325, 0.7399], ["Lu", 0.3952, 0.459, 0.824], ["O", 0.9608, 0.4756, 0.9588], ["O", 0.815, 0.4689, 0.8926], ["O", 0.4789, 0.3546, 0.8556], ["O", 0.047, 0.8309, 0.735], ["O", 0.8213, 0.6712, 0.6659], ["Lu", 0.8228, 0.3399, 0.927], ["O", 0.6523, 0.2205, 0.7784], ["O", 0.3413, 0.7607, 0.7734], ["Si", 0.0336, 0.8499, 0.9489], ["Lu", 0.9199, 0.6036, 0.7436], ["O", 0.2202, 0.2244, 0.837], ["O", 0.445, 0.8628, 0.9047], ["O", 0.0006, 0.8206, 0.8474], ["O", 0.2359, 0.3607, 0.9002], ["O", 0.5017, 0.6477, 0.7784], ["Si", 0.469, 0.1566, 0.9447], ["Si", 0.4617, 0.7404, 0.7572], ["O", 0.8803, 0.0035, 0.7264], ["Lu", 0.0215, 0.1865, 0.6938], ["O", 0.6331, 0.12, 0.7146], ["O", 0.0733, 0.0743, 0.8951], ["O", 0.1782, 0.3306, 0.961], ["O", 0.3493, 0.1021, 0.7574], ["O", 0.7498, 0.4233, 0.7243], ["Lu", 0.4877, 0.0363, 0.8741], ["Lu", 0.2896, 0.213, 0.8819], ["Lu", 0.5292, 0.2472, 0.8202], ["O", 0.7429, 0.6798, 0.7247], ["Lu", 0.161, 0.9957, 0.8234], ["O", 0.517, 0.5086, 0.96], ["Lu", 0.6736, 0.5235, 0.866], ["O", 0.6715, 0.8316, 0.9585], ["O", 0.5942, 0.6358, 0.8413], ["Lu", 0.5211, 0.744, 0.8691], ["O", 0.4685, 0.9818, 0.6619], ["Lu", 0.2457, 0.8825, 0.7537], ["O", 0.9729, 0.3171, 0.8404], ["O", 0.1905, 0.3255, 0.7264], ["Lu", 0.2771, 0.725, 0.8213], ["O", 0.3463, 0.166, 0.9617], ["O", 0.8045, 0.7048, 0.8947], ["Lu", 0.9484, 0.6543, 0.8147], ["Lu", 0.6177, 0.5606, 0.7636], ["Lu", 0.082, 0.4162, 0.7554], ["O", 0.3309, 0.9086, 0.7079], ["Lu", 0.8122, 0.1439, 0.8675], ["O", 0.3536, 0.075, 0.8448], ["Lu", 0.9316, 0.8959, 0.7592], ["O", 0.6253, 0.2876, 0.9554], ["O", 0.4782, 0.3708, 0.7892], ["O", 0.7494, 0.466, 0.8264], ["O", 0.8921, 0.0302, 0.8387], ["Lu", 0.2654, 0.7789, 0.9321], ["O", 0.9852, 0.4958, 0.666], ["Lu", 0.6544, 0.5016, 0.6912], ["Lu", 0.9945, 0.6638, 0.886], ["Lu", 0.6395, 0.9735, 0.9308], ["O", 0.8339, 0.1487, 0.9553], ["Lu", 0.8297, 0.3289, 0.8095], ["O", 0.1599, 0.8414, 0.9661], ["Si", 0.3289, 0.9797, 0.6756], ["O", 0.0836, 0.8373, 0.9158], ["O", 0.8358, 0.6894, 0.7791], ["O", 0.4945, 0.5, 0.6653], ["Lu", 0.3433, 0.483, 0.6954], ["O", 0.1031, 0.6005, 0.7293], ["O", 0.4828, 0.4031, 0.7282], ["O", 0.9982, 0.0087, 0.6673], ["O", 0.1831, 0.8481, 0.6622], ["O", 0.3285, 0.6662, 0.9596], ["O", 0.9285, 0.2825, 0.7227], ["O", 0.4774, 0.0146, 0.9573], ["Lu", 0.1568, 0.6648, 0.6859], ["O", 0.159, 0.8289, 0.7984], ["Lu", 0.0428, 0.2021, 0.8137], ["O", 0.7236, 0.9282, 0.8903], ["Lu", 0.5262, 0.8832, 0.6979], ["O", 0.0777, 0.6147, 0.8454], ["O", 0.3131, 0.5746, 0.8461], ["Lu", 0.039, 0.1871, 0.93], ["O", 0.6597, 0.8453, 0.6687], ["O", 0.1779, 0.3464, 0.6661], ["O", 0.9662, 0.5128, 0.7818], ["O", 0.9569, 0.2831, 0.9009], ["O", 0.4095, 0.6717, 0.7238], ["Lu", 0.6835, 0.6737, 0.9348], ["Lu", 0.8296, 0.8417, 0.6901], ["O", 0.6623, 0.1781, 0.8417], ["Lu", 0.8081, 0.3109, 0.689], ["O", 0.6723, 0.1426, 0.9027], ["Lu", 0.2873, 0.2646, 0.7603], ["O", 0.0923, 0.0659, 0.7833], ["O", 0.9186, 0.2323, 0.7807], ["O", 0.8544, 0.1743, 0.6653], ["O", 0.3329, 0.6632, 0.668], ["O", 0.8798, 0.7159, 0.9595], ["O", 0.4236, 0.143, 0.9096], ["Lu", 0.1242, 0.455, 0.8738], ["O", 0.5937, 0.8917, 0.7474], ["Lu", 0.3446, 0.5022, 0.9366], ["Lu", 0.9011, 0.9085, 0.8745], ["O", 0.2189, 0.3851, 0.7875], ["O", 0.0224, 0.9885, 0.9584], ["O", 0.5123, 0.6154, 0.9054]]}, "definitions": "The barrier for holes is the channel's valence edge less the insulator's, and that for electrons is the insulator's conduction edge less the channel's. By our own rule, the glass's valence edge passes over one filled level for every 20 anions, which in oxides usually puts it 0.2 to 0.7 eV under the highest, and with nitrogen can put it further. Its conduction edge passes over up to as many empty levels that are spread over fewer than ten atoms.", "run_times": ["r²SCAN and HSE06 on the channel's crystal (4 atoms): 11 s on 16 vCPUs (Intel Xeon).", "melt, quench and vibrations of the glass with PET-MAD, 6 runs (102 atoms): 2,100 to 2,197 s each on 4 vCPUs (AMD EPYC).", "r²SCAN relaxation of the glass in the DFT code, 6 runs (102 atoms): 210 to 1,377 s each on 16 vCPUs (AMD EPYC, Intel Xeon).", "levels of the glass in the DFT code, once with HSE06 and twice with dielectric-dependent PBE0, 6 runs (102 atoms): 785 to 1,165 s each on 16 vCPUs (AMD EPYC, Intel Xeon).", "melt and quench of the insulator on the channel with PET-MAD, 10 runs (279 atoms): 809 to 3,056 s each on 16 vCPUs (AMD EPYC, Intel Xeon).", "r²SCAN relaxation of the stack in the DFT code, 10 runs (369 atoms): 458 to 1,042 s each on 16 vCPUs (Intel Xeon)."]}